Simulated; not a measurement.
{"formula": "MgSiP2", "space_group": "I-42d", "property": "band gap's change with temperature", "method": {"name": "the non-adiabatic theory of Allen, Heine and Cardona, with r²SCAN's electrons and harmonic phonons from displaced atoms in a supercell, and a learned potential's thermal expansion", "program": "VASP 6.6.1, with our DFT code for the Born charges, the electronic permittivity and the expansion's effect on the gap; UPET 0.3.1 for the learned potentials; phonopy 4.13.0 to test the phonons; and our own scripts for the force constants, the longest polar waves, Fröhlich's estimate and the expansion", "known_error": "In our tests on tetrahedral group IV, III–V and II–VI semiconductors, 12 slopes near 300 K were typically 12% off measurement, mostly too gentle, and 15 zero-point shifts 40% off (most against the values in Miglio et al., arXiv:2011.12765), mostly too large in size, but other crystals may err far more: in LiH the method missed nearly all of the gap's measured fall from 0 to 300 K."}, "notes": ["Each shift, and each change of the cell, is from the static crystal, whose atoms are at rest. A band edge's shift is positive upward in energy. The edges' wave vectors are the ground state's, and a real or warm crystal may order its valleys otherwise. Excitons, spin–orbit coupling and the phonons' anharmonicity are left out.", "The thermal expansion is by the quasi-harmonic approximation to first order, in the learned potential PET-OMAD, on a structure that the potential relaxed and DFT didn't. Its strains are put on the cell that is given, and DFT gives their effect on the gap.", "Such potentials' expansions are typically 10 to 20% off measurement, and sometimes far more, and they often err on which axis expands more.", "The phonons were calculated in one supercell, of 64 atoms and with one wave vector for its electrons, and interpolated to a mesh of 20×20×20, with a correction for longer polar waves.", "The interpolation has the atoms' dipoles but not their quadrupoles, which overstates the piezoelectric coupling to sound, and can steepen the gap's fall by a few hundredths of a meV/K.", "Fröhlich's binding, αħω, is what the field of the polar phonons alone would give a carrier at its band edge, and is only for comparison. Its mass is the square of the mean of √m over directions and over the edge's bands, a polar phonon's energy from the edge.", "The gap at 300 K is the ground state's gap plus the shift, so it has that gap's error.", "The remaining notes are on the crystal's structure and ground state.", "The gap in r²SCAN is typically 20 to 30% too narrow, by our tests."], "values": {"slope_at_300_K_meV_per_K": -0.32, "zero_point_shift_meV": -79, "shift_at_300_K_meV": -139, "change_from_0_to_300_K_meV": -60, "band_gap_at_300_K_in_r²SCAN_eV": 1.48, "by_vibrations_at_a_fixed_lattice": {"slope_at_300_K_meV_per_K": -0.29, "zero_point_shift_meV": -83, "shift_at_300_K_meV": -136}, "by_thermal_expansion": {"slope_at_300_K_meV_per_K": -0.03, "zero_point_shift_meV": 4, "shift_at_300_K_meV": -3}, "valence_edge_at_a_fixed_lattice": {"at": "Γ", "slope_at_300_K_meV_per_K": 0.2, "zero_point_shift_meV": 50, "shift_at_300_K_meV": 87}, "conduction_edge_at_a_fixed_lattice": {"at": "Γ", "slope_at_300_K_meV_per_K": -0.09, "zero_point_shift_meV": -34, "shift_at_300_K_meV": -49}, "frohlich_coupling": {"hole": 0.33, "electron": 0.29}, "frohlich_binding_meV": {"hole": 18, "electron": 16}, "frohlich_mass_m_e": {"hole": 0.45, "electron": 0.36}, "mean_electronic_permittivity": 7.7, "mean_static_permittivity": 10.1, "mean_polar_phonon_meV": 55, "mean_phonon_meV": 37, "rms_displacement_along_one_axis_pm": {"Mg": {"0 K": 6.0, "300 K": 10.6}, "Si": {"0 K": 4.8, "300 K": 8.1}, "P": {"0 K": 5.0, "300 K": 8.7}}, "volume_change_in_a_learned_potential_percent": {"0 K": 0.52, "300 K": 0.52}, "axes_change_at_300_K_in_a_learned_potential_percent": {"a": 0.29, "c": -0.06}}, "measured": ["The measured band gap is 2.34 eV, at an unstated temperature, from the optical transmission cut-off, on a single crystal, taken here to be of the form with space group I-42d (Chen et al., Advanced Science, 2022).", "A measured gap includes the effects of vibrations and of spin–orbit coupling, which usually narrow it, and an optical one is lower again by the exciton's binding. Where the gap is indirect, a value that isn't said to be direct or indirect may be the lowest direct gap.", "Measured: band gap 2.34 eV (chalcopyrite, UV-vis-NIR transmittance).", "Measured: electronic permittivity 7.622 (single crystal, along c, ellipsometry).", "Measured: electronic permittivity 7.423 (single crystal, in the basal plane, ellipsometry)."], "structure": {"cell": {"a": 5.721, "c": 10.195}, "sites": [["Mg", "4a", 0, 0, 0], ["Si", "4b", 0, 0, 0.5], ["P", "8d", 0.2927, 0.25, 0.125]], "relaxed_in": "r²SCAN", "starting_structure": "a calculated one from the Open Quantum Materials Database"}, "ground_state": {"method": "r²SCAN", "program": "our DFT code", "energy_above_hull_meV_per_atom": 0, "band_gap_eV": 1.62, "magnetic_order": "none"}, "notes_on_the_results": {"notes": ["A second learned potential, PET-MAD, gives its own expansion, likewise of a structure that it relaxed, which moves the gap by +3 meV at 0 K and −8 meV at 300 K, with a slope of −0.040 meV/K.", "Halving that mesh moves the shifts at 0 and 300 K by 3 and 1 meV, and the slope by 0.01 meV/K.", "In VASP's runs for the vibrations, the gap between the wave vectors of the ground state's edges is 1.63 eV before any shift."]}, "run_times": {"this_property": ["Our DFT code, r²SCAN single point, 8 runs (8 atoms): from 3 s (5×5×5 k-mesh) to 8 s (245 k-points) on 4 vCPUs, summing to 42 s.", "Our DFT code, r²SCAN DFPT permittivity and Born charges with their ground state (8 atoms, 5×5×5 k-mesh, 6×6×6 k-mesh for the field's response in a reduced basis): 29 s on 16 vCPUs (AMD EPYC).", "The learned potential PET-OMAD, relaxation, and quasi-harmonic phonons in supercells (8-atom unit cell): 3.0 min on 4 vCPUs (AMD EPYC).", "Our DFT code, r²SCAN single point with band energies, 8 runs (8 atoms, 75 k-points): from 3 s (bands at 7 k-points) to 14 s (bands at 37 k-points) on 4 vCPUs, summing to 71 s.", "The learned potential PET-MAD, relaxation, and quasi-harmonic phonons in supercells (8-atom unit cell): 1.9 min on 4 vCPUs (Intel Xeon)."]}}